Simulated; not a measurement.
{"material": "PtZn on GaN(000-1)", "family": "contacts to nitride semiconductors", "design": {"semiconductor": "GaN", "face": "(000-1)", "contact": "PtZn"}, "name": "PtZn on GaN(000-1)", "semiconductor": "GaN", "semiconductor_face": "(000-1)", "contact": "PtZn", "contact_structure": "relaxed from COD 1522602", "contact_space_group": "P4/mmm", "spin": "none, so any magnetic order is left out", "terminating_element": null, "segregated_element": null, "method": "Periodic cells of alternating semiconductor and contact, each with two interfaces and its own orientation of the contact, which takes the strain. The learned potential PET-MAD chose each cell's endings and arrangement. Our DFT code then relaxed all but the semiconductor's middle in r²SCAN (PAW, 480 eV). A barrier joins r²SCAN's Fermi level to the bulk's HSE06 band edges through the electrostatic potential in that middle, with spin–orbit coupling in the valence edge. It is the named face's, and the interface energy is the mean of that face's and the opposite one's. The interface energy is against the bulk semiconductor and the strained contact, whose strain energy is the learned potential's, at the chemical potentials given, which are in the middle of any range that is left free, and against the pure element for any added atoms. That with no reservoir has each cell at the potentials that favour it least, of those that the two crystals allow. A relaxation has settled once its forces are under 0.12 eV/Å and the next step promises under 0.03 eV, or once they are under 0.35 eV/Å and two steps have gained under 0.03 eV.", "check_against_measurements": {"summary": "This method failed its comparison with measurements on such contacts. Against published electron barriers of 13 contacts on GaN and AlN, it was 1.16 eV off (root mean square), though studies of n-type and p-type layers differ by more than that among themselves. Within one study, the difference between two contacts was 1.00 eV off, which is worse than the 0.42 eV of predicting none. AlGaN₂, BN, most compounds and interface energies are unchecked. That comparison came before the search was made to favour stoichiometric faces, and a rerun of most of its cases was still worse than predicting none. The calculated gaps of GaN and AlN are 3.15 and 5.61 eV, against a measured 3.43 (Liu et al., MRS Proceedings) and 6.02 (Physical Review B 82, 075208, 2010). So these values are this method's, and aren't known to be a real contact's.", "properties": {}}, "notes": ["on this polar face the barrier is rough, as the potential's slope in the semiconductor's middle is followed in a straight line to the face", "every interface is clean and at 0 K; the search lets the outer 3 to 4 Å of each crystal mix, which for a reactive metal can take up most or all of the contact, as that may be only 11 Å thick", "the search is short and can miss the lowest arrangement, and the barriers have no image lowering or band bending", "the k-mesh is shifted to leave out the zone's centre, so states at a band's very edge aren't sampled; a negative barrier means that the Fermi level lies in the band, and its size is rough", "VASP supplied the band edges' small steps from the k-mesh to the true extrema, and the spin–orbit shift", "in choosing the cells, any more or less N than a stoichiometric face has was priced at whichever end of the semiconductor's range of chemical potentials favours it least", "the search could add or remove outer atoms, so the element that meets the contact needn't be the one that usually ends this face"], "electron_barrier_eV": 1.65, "hole_barrier_eV": 1.5, "hse06_band_gap_eV": 3.15, "interface_energy_J_per_m2": 1.23, "interface_energy_with_no_reservoir_J_per_m2": 1.3, "values_are": "means over the cells", "cells_without_a_result": 0, "barrier_standard_error_eV": 0.19, "barrier_standard_error_is": "from the 0.27 eV by which such a contact's cells usually scatter", "chemical_potentials_against_the_elements_eV": {"Ga": -0.65, "N": -0.65, "Pt": -0.63, "Zn": -0.63}, "cells": [{"contact_face": "(001)", "contact_strains_percent": [-2.3, -3.3], "area_angstrom2": 61.6, "formula": "Ga63N63Pt32Zn31", "electron_barrier_eV": 1.66, "hole_barrier_eV": 1.49, "interface_energy_J_per_m2": 1.22, "rough_electron_barrier_at_the_opposite_face_eV": 1.56, "k_mesh": [6, 2, 1], "largest_force_eV_per_angstrom": 0.02, "relaxation_settled": true, "thickest_mixed_layer_angstrom": 0.0, "contact_atoms": 63, "contact_atoms_over_3.6_angstrom_from_the_semiconductors": 48, "structure_from_the_learned_potential": {"lattice_angstrom": [[4.783, 2.761, 0.0], [-7.971, 8.284, 0.0], [0.958, 2.563, 38.13]], "species": ["Zn", "Zn", "Zn", "Zn", "Zn", "Zn", "Zn", "Zn", "Pt", "Pt", "Pt", "Pt", "Pt", "Pt", "Pt", "Pt", "Ga", "Ga", "Ga", "Ga", "Ga", "Ga", "Ga", "N", "N", "N", "N", "N", "N", "N", "Ga", "Ga", "Ga", "Ga", "Ga", "Ga", "Ga", "N", "N", "N", "N", "N", "N", "N", "Ga", "Ga", "Ga", "Ga", "Ga", "Ga", "Ga", "N", "N", "N", "N", "N", "N", "N", "Ga", "Ga", "Ga", "Ga", "Ga", "Ga", "Ga", "N", "N", "N", "N", "N", "N", "N", "Ga", "Ga", "Ga", "Ga", "Ga", "Ga", "Ga", "N", "N", "N", "N", "N", "N", "N", "Ga", "Ga", "Ga", "Ga", "Ga", "Ga", "Ga", "N", "N", "N", "N", "N", "N", "N", "Ga", "Ga", "Ga", "Ga", "Ga", "Ga", "Ga", "N", "N", "N", "N", "N", "N", "N", "Ga", "Ga", "Ga", "Ga", "Ga", "Ga", "Ga", "N", "N", "N", "N", "N", "N", "N", "Ga", "Ga", "Ga", "Ga", "Ga", "Ga", "Ga", "N", "N", "N", "N", "N", "N", "N", "Zn", "Zn", "Zn", "Zn", "Zn", "Zn", "Zn", "Pt", "Pt", "Pt", "Pt", "Pt", "Pt", "Pt", "Pt", "Zn", "Zn", "Zn", "Zn", "Zn", "Zn", "Zn", "Zn", "Pt", "Pt", "Pt", "Pt", "Pt", "Pt", "Pt", "Pt", "Zn", "Zn", "Zn", "Zn", "Zn", "Zn", "Zn", "Zn", "Pt", "Pt", "Pt", "Pt", "Pt", "Pt", "Pt", "Pt"], "cartesian_positions_angstrom": [[-1.857, 2.676, -14.732], [-3.245, 5.087, -14.73], [4.322, 3.029, -14.726], [-4.639, 7.502, -14.719], [-2.259, 8.895, -14.715], [1.914, 1.623, -14.705], [-0.891, 6.46, -14.705], [0.491, 4.03, -14.699], [0.989, 5.921, -13.017], [2.383, 3.522, -13.009], [-5.156, 5.582, -12.986], [-4.168, 9.411, -12.975], [-6.548, 8.001, -12.95], [-2.786, 6.985, -12.941], [-0.014, 2.118, -12.91], [-1.424, 4.54, -12.9], [-1.582, 2.765, -10.784], [-3.183, 5.514, -10.776], [4.776, 2.758, -10.764], [-4.8, 8.27, -10.741], [-1.612, 8.266, -10.731], [1.571, 2.746, -10.717], [-0.021, 5.505, -10.713], [-3.185, 3.677, -10.071], [3.19, 3.679, -10.07], [-4.784, 6.439, -10.063], [-3.189, 9.196, -10.056], [1.589, 0.919, -10.041], [-1.594, 6.433, -10.037], [0.0, 3.678, -10.028], [-3.185, 3.679, -8.107], [3.19, 3.68, -8.106], [-4.781, 6.439, -8.102], [-3.189, 9.202, -8.099], [1.594, 0.916, -8.091], [-1.595, 6.439, -8.088], [-0.0, 3.678, -8.084], [-1.594, 8.282, -7.462], [-3.19, 5.517, -7.462], [-4.782, 8.278, -7.462], [0.003, 5.522, -7.459], [4.78, 2.758, -7.462], [-1.597, 2.756, -7.461], [1.598, 2.758, -7.459], [-4.782, 8.282, -5.509], [-3.189, 5.52, -5.509], [-1.594, 8.284, -5.509], [-1.595, 2.76, -5.509], [0.002, 5.523, -5.507], [-0.001, -0.001, -5.509], [1.597, 2.76, -5.508], [-6.377, 9.202, -4.871], [-4.782, 6.441, -4.87], [-3.189, 9.203, -4.87], [-3.188, 3.681, -4.869], [-1.595, 6.442, -4.871], [3.189, 3.68, -4.869], [-0.0, 3.68, -4.871], [-6.377, 9.204, -2.917], [-4.783, 6.443, -2.917], [-3.188, 9.204, -2.917], [-3.188, 3.682, -2.917], [-1.594, 6.443, -2.917], [3.188, 3.682, -2.917], [0.0, 3.682, -2.917], [-4.783, 8.284, -2.277], [-3.188, 5.522, -2.277], [-1.594, 8.284, -2.277], [-1.594, 2.761, -2.277], [0.0, 5.522, -2.277], [0.0, 0.0, -2.277], [1.594, 2.761, -2.277], [-4.783, 8.284, -0.32], [-3.188, 5.522, -0.32], [-1.594, 8.284, -0.32], [-1.594, 2.761, -0.32], [0.0, 5.522, -0.32], [0.0, 0.0, -0.32], [1.594, 2.761, -0.32], [-6.377, 9.204, 0.32], [-4.783, 6.443, 0.32], [-3.188, 9.204, 0.32], [-3.188, 3.682, 0.32], [-1.594, 6.443, 0.32], [3.188, 3.682, 0.32], [0.0, 3.682, 0.32], [-6.377, 9.204, 2.277], [-4.783, 6.443, 2.277], [-3.188, 9.204, 2.277], [-3.188, 3.682, 2.277], [-1.594, 6.443, 2.277], [3.188, 3.682, 2.277], [0.0, 3.682, 2.277], [-4.783, 8.284, 2.917], [-3.188, 5.522, 2.917], [-1.594, 8.284, 2.917], [-1.594, 2.761, 2.917], [0.0, 5.522, 2.917], [0.0, 0.0, 2.917], [1.594, 2.761, 2.917], [-4.781, 8.286, 4.868], [-3.185, 5.527, 4.871], [-1.595, 8.285, 4.87], [-1.593, 2.765, 4.868], [-0.002, 5.525, 4.87], [0.001, 0.003, 4.869], [1.595, 2.764, 4.869], [-6.376, 9.206, 5.504], [-4.784, 6.444, 5.502], [-3.189, 9.208, 5.508], [-3.19, 3.683, 5.502], [-1.593, 6.446, 5.518], [3.188, 3.685, 5.504], [0.001, 3.683, 5.508], [-4.787, 6.445, 7.453], [-3.192, 3.683, 7.453], [-6.372, 9.203, 7.456], [3.187, 3.691, 7.456], [0.004, 3.682, 7.463], [-3.19, 9.213, 7.463], [-1.592, 6.448, 7.479], [-3.197, 5.521, 8.085], [-4.779, 8.28, 8.092], [1.602, 2.756, 8.092], [-0.004, 0.014, 8.092], [-1.598, 2.772, 8.092], [0.006, 5.518, 8.105], [-1.599, 8.297, 8.107], [-3.209, 5.516, 10.03], [1.622, 2.741, 10.043], [-0.008, 0.042, 10.044], [-4.768, 8.274, 10.044], [-1.6, 2.786, 10.044], [-1.606, 8.324, 10.067], [0.025, 5.501, 10.065], [-1.598, 6.446, 10.593], [-6.359, 9.181, 10.685], [3.172, 3.717, 10.686], [-3.213, 9.249, 10.679], [0.022, 3.646, 10.677], [-4.777, 6.44, 10.709], [-3.192, 3.696, 10.709], [-1.602, 6.435, 12.471], [-3.463, 9.634, 12.578], [0.226, 3.243, 12.576], [-6.189, 8.838, 12.617], [2.957, 4.04, 12.618], [-4.715, 6.323, 12.675], [-3.267, 3.814, 12.675], [-0.013, 0.921, 14.374], [2.382, 2.298, 14.375], [0.999, 4.726, 14.442], [-1.789, 9.555, 14.443], [-1.42, 3.331, 14.452], [-4.206, 8.158, 14.452], [-0.385, 7.147, 14.467], [-2.818, 5.742, 14.471], [-3.704, 10.087, 16.202], [2.882, 4.194, 16.216], [-3.296, 3.85, 16.265], [-4.695, 6.274, 16.266], [-6.091, 8.692, 16.216], [0.501, 2.803, 16.202], [-0.897, 5.228, 16.215], [-2.303, 7.664, 16.216], [-0.005, 0.921, 18.007], [-1.393, 3.331, 18.01], [-2.79, 5.756, 18.013], [-4.191, 8.179, 18.013], [2.386, 2.302, 18.009], [0.991, 4.708, 18.018], [-0.41, 7.13, 18.021], [-1.806, 9.556, 18.018], [-3.692, 10.072, 19.82], [2.888, 4.201, 19.817], [-3.29, 3.856, 19.812], [-4.686, 6.275, 19.813], [-6.081, 8.692, 19.818], [0.493, 2.817, 19.821], [-0.905, 5.231, 19.82], [-2.3, 7.653, 19.819], [-0.001, 0.924, 21.613], [-1.402, 3.336, 21.617], [-2.798, 5.749, 21.615], [-4.186, 8.168, 21.614], [2.394, 2.303, 21.611], [0.995, 4.718, 21.607], [-0.401, 7.134, 21.604], [-1.793, 9.554, 21.608]]}, "structure_relaxed_in_r2scan": {"lattice_angstrom": [[4.783, 2.761, 0.0], [-7.971, 8.284, 0.0], [0.977, 2.574, 38.155]], "species": ["Zn", "Zn", "Zn", "Zn", "Zn", "Zn", "Zn", "Zn", "Pt", "Pt", "Pt", "Pt", "Pt", "Pt", "Pt", "Pt", "Ga", "Ga", "Ga", "Ga", "Ga", "Ga", "Ga", "N", "N", "N", "N", "N", "N", "N", "Ga", "Ga", "Ga", "Ga", "Ga", "Ga", "Ga", "N", "N", "N", "N", "N", "N", "N", "Ga", "Ga", "Ga", "Ga", "Ga", "Ga", "Ga", "N", "N", "N", "N", "N", "N", "N", "Ga", "Ga", "Ga", "Ga", "Ga", "Ga", "Ga", "N", "N", "N", "N", "N", "N", "N", "Ga", "Ga", "Ga", "Ga", "Ga", "Ga", "Ga", "N", "N", "N", "N", "N", "N", "N", "Ga", "Ga", "Ga", "Ga", "Ga", "Ga", "Ga", "N", "N", "N", "N", "N", "N", "N", "Ga", "Ga", "Ga", "Ga", "Ga", "Ga", "Ga", "N", "N", "N", "N", "N", "N", "N", "Ga", "Ga", "Ga", "Ga", "Ga", "Ga", "Ga", "N", "N", "N", "N", "N", "N", "N", "Ga", "Ga", "Ga", "Ga", "Ga", "Ga", "Ga", "N", "N", "N", "N", "N", "N", "N", "Zn", "Zn", "Zn", "Zn", "Zn", "Zn", "Zn", "Pt", "Pt", "Pt", "Pt", "Pt", "Pt", "Pt", "Pt", "Zn", "Zn", "Zn", "Zn", "Zn", "Zn", "Zn", "Zn", "Pt", "Pt", "Pt", "Pt", "Pt", "Pt", "Pt", "Pt", "Zn", "Zn", "Zn", "Zn", "Zn", "Zn", "Zn", "Zn", "Pt", "Pt", "Pt", "Pt", "Pt", "Pt", "Pt", "Pt"], "cartesian_positions_angstrom": [[-1.874, 2.666, -14.756], [-3.266, 5.078, -14.757], [4.304, 3.014, -14.752], [-4.667, 7.494, -14.746], [-2.278, 8.875, -14.742], [1.89, 1.618, -14.728], [-0.906, 6.445, -14.726], [0.478, 4.022, -14.716], [0.974, 5.919, -13.018], [2.373, 3.515, -13.014], [-5.186, 5.573, -12.997], [-4.193, 9.388, -12.988], [-6.583, 7.991, -12.958], [-2.811, 6.961, -12.948], [-0.031, 2.116, -12.91], [-1.438, 4.532, -12.902], [-1.566, 2.775, -10.785], [-3.17, 5.531, -10.774], [4.796, 2.765, -10.764], [-4.792, 8.29, -10.741], [-1.595, 8.27, -10.73], [1.578, 2.76, -10.714], [-0.011, 5.51, -10.711], [-3.17, 3.69, -10.073], [3.206, 3.688, -10.071], [-4.771, 6.454, -10.062], [-3.173, 9.204, -10.056], [1.6, 0.933, -10.035], [-1.58, 6.442, -10.03], [0.011, 3.688, -10.02], [-3.18, 3.684, -8.109], [3.195, 3.686, -8.108], [-4.776, 6.443, -8.104], [-3.184, 9.207, -8.1], [1.598, 0.921, -8.089], [-1.592, 6.443, -8.087], [0.003, 3.682, -8.081], [-1.589, 8.288, -7.46], [-3.186, 5.521, -7.459], [-4.777, 8.283, -7.46], [0.009, 5.527, -7.457], [4.784, 2.762, -7.46], [-1.593, 2.761, -7.458], [1.604, 2.764, -7.457], [-4.78, 8.283, -5.507], [-3.188, 5.522, -5.507], [-1.592, 8.286, -5.507], [-1.594, 2.76, -5.506], [0.004, 5.525, -5.505], [0.0, 0.0, -5.507], [1.599, 2.762, -5.505], [-6.375, 9.204, -4.871], [-4.781, 6.444, -4.87], [-3.186, 9.204, -4.87], [-3.186, 3.683, -4.868], [-1.593, 6.443, -4.871], [3.191, 3.682, -4.868], [0.001, 3.682, -4.871], [-6.377, 9.204, -2.917], [-4.783, 6.443, -2.917], [-3.188, 9.204, -2.917], [-3.188, 3.682, -2.917], [-1.594, 6.443, -2.917], [3.188, 3.682, -2.917], [0.0, 3.682, -2.917], [-4.783, 8.284, -2.277], [-3.188, 5.522, -2.277], [-1.594, 8.284, -2.277], [-1.594, 2.761, -2.277], [0.0, 5.522, -2.277], [0.0, 0.0, -2.277], [1.594, 2.761, -2.277], [-4.783, 8.284, -0.32], [-3.188, 5.522, -0.32], [-1.594, 8.284, -0.32], [-1.594, 2.761, -0.32], [0.0, 5.522, -0.32], [0.0, 0.0, -0.32], [1.594, 2.761, -0.32], [-6.377, 9.204, 0.32], [-4.783, 6.443, 0.32], [-3.188, 9.204, 0.32], [-3.188, 3.682, 0.32], [-1.594, 6.443, 0.32], [3.188, 3.682, 0.32], [0.0, 3.682, 0.32], [-6.377, 9.204, 2.277], [-4.783, 6.443, 2.277], [-3.188, 9.204, 2.277], [-3.188, 3.682, 2.277], [-1.594, 6.443, 2.277], [3.188, 3.682, 2.277], [0.0, 3.682, 2.277], [-4.783, 8.284, 2.917], [-3.188, 5.522, 2.917], [-1.594, 8.284, 2.917], [-1.594, 2.761, 2.917], [0.0, 5.522, 2.917], [0.0, 0.0, 2.917], [1.594, 2.761, 2.917], [-4.781, 8.286, 4.87], [-3.186, 5.526, 4.873], [-1.595, 8.284, 4.872], [-1.593, 2.764, 4.87], [-0.002, 5.524, 4.872], [0.001, 0.002, 4.87], [1.595, 2.763, 4.87], [-6.375, 9.205, 5.505], [-4.783, 6.444, 5.503], [-3.188, 9.208, 5.509], [-3.189, 3.683, 5.503], [-1.592, 6.446, 5.519], [3.189, 3.685, 5.505], [0.002, 3.683, 5.509], [-4.786, 6.444, 7.455], [-3.192, 3.682, 7.455], [-6.371, 9.203, 7.458], [3.188, 3.691, 7.458], [0.006, 3.682, 7.466], [-3.188, 9.213, 7.466], [-1.591, 6.448, 7.482], [-3.195, 5.521, 8.087], [-4.777, 8.28, 8.094], [1.605, 2.756, 8.094], [-0.002, 0.016, 8.094], [-1.597, 2.772, 8.094], [0.008, 5.518, 8.11], [-1.597, 8.298, 8.11], [-3.208, 5.515, 10.036], [1.626, 2.739, 10.05], [-0.007, 0.044, 10.05], [-4.767, 8.271, 10.049], [-1.601, 2.787, 10.05], [-1.603, 8.323, 10.076], [0.026, 5.501, 10.075], [-1.596, 6.445, 10.6], [-6.355, 9.178, 10.692], [3.173, 3.719, 10.694], [-3.212, 9.25, 10.681], [0.025, 3.644, 10.68], [-4.774, 6.438, 10.718], [-3.191, 3.697, 10.719], [-1.608, 6.436, 12.477], [-3.465, 9.631, 12.574], [0.228, 3.236, 12.572], [-6.185, 8.831, 12.619], [2.956, 4.042, 12.621], [-4.71, 6.319, 12.682], [-3.264, 3.815, 12.683], [-0.013, 0.919, 14.361], [2.378, 2.296, 14.36], [0.995, 4.721, 14.429], [-1.794, 9.556, 14.429], [-1.416, 3.327, 14.44], [-4.207, 8.161, 14.441], [-0.391, 7.145, 14.465], [-2.815, 5.742, 14.472], [-3.707, 10.085, 16.196], [2.883, 4.186, 16.21], [-3.295, 3.843, 16.255], [-4.699, 6.276, 16.256], [-6.096, 8.694, 16.212], [0.5, 2.8, 16.196], [-0.897, 5.226, 16.208], [-2.306, 7.665, 16.208], [-0.01, 0.92, 17.998], [-1.394, 3.331, 18.0], [-2.793, 5.756, 18.0], [-4.198, 8.177, 18.002], [2.381, 2.299, 17.999], [0.992, 4.707, 18.008], [-0.412, 7.13, 18.01], [-1.812, 9.555, 18.008], [-3.695, 10.066, 19.807], [2.886, 4.197, 19.805], [-3.292, 3.855, 19.798], [-4.688, 6.274, 19.798], [-6.087, 8.693, 19.806], [0.489, 2.818, 19.809], [-0.906, 5.23, 19.804], [-2.302, 7.648, 19.803], [-0.007, 0.923, 21.611], [-1.409, 3.336, 21.614], [-2.801, 5.747, 21.613], [-4.189, 8.164, 21.609], [2.389, 2.303, 21.609], [0.991, 4.722, 21.608], [-0.402, 7.136, 21.606], [-1.795, 9.551, 21.606]]}}, {"contact_face": "(001)", "contact_strains_percent": [1.4, -5.3], "area_angstrom2": 70.4, "formula": "Ga72N72Pt36Zn35", "electron_barrier_eV": 1.65, "hole_barrier_eV": 1.5, "interface_energy_J_per_m2": 1.23, "rough_electron_barrier_at_the_opposite_face_eV": 1.54, "k_mesh": [4, 2, 1], "largest_force_eV_per_angstrom": 0.026, "relaxation_settled": true, "thickest_mixed_layer_angstrom": 0.0, "contact_atoms": 71, "contact_atoms_over_3.6_angstrom_from_the_semiconductors": 54, "structure_from_the_learned_potential": {"lattice_angstrom": [[-3.188, 5.523, 0.0], [-7.971, -8.284, 0.0], [-3.954, -2.684, 38.052]], "species": ["Zn", "Zn", "Zn", "Zn", "Zn", "Zn", "Zn", "Zn", "Zn", "Pt", "Pt", "Pt", "Pt", "Pt", "Pt", "Pt", "Pt", "Pt", "Ga", "Ga", "Ga", "Ga", "Ga", "Ga", "Ga", "Ga", "N", "N", "N", "N", "N", "N", "N", "N", "Ga", "Ga", "Ga", "Ga", "Ga", "Ga", "Ga", "Ga", "N", "N", "N", "N", "N", "N", "N", "N", "Ga", "Ga", "Ga", "Ga", "Ga", "Ga", "Ga", "Ga", "N", "N", "N", "N", "N", "N", "N", "N", "Ga", "Ga", "Ga", "Ga", "Ga", "Ga", "Ga", "Ga", "N", "N", "N", "N", "N", "N", "N", "N", "Ga", "Ga", "Ga", "Ga", "Ga", "Ga", "Ga", "Ga", "N", "N", "N", "N", "N", "N", "N", "N", "Ga", "Ga", "Ga", "Ga", "Ga", "Ga", "Ga", "Ga", "N", "N", "N", "N", "N", "N", "N", "N", "Ga", "Ga", "Ga", "Ga", "Ga", "Ga", "Ga", "Ga", "N", "N", "N", "N", "N", "N", "N", "N", "Ga", "Ga", "Ga", "Ga", "Ga", "Ga", "Ga", "Ga", "N", "N", "N", "N", "N", "N", "N", "N", "Ga", "Ga", "Ga", "Ga", "Ga", "Ga", "Ga", "Ga", "N", "N", "N", "N", "N", "N", "N", "N", "Zn", "Zn", "Zn", "Zn", "Zn", "Zn", "Zn", "Zn", "Pt", "Pt", "Pt", "Pt", "Pt", "Pt", "Pt", "Pt", "Pt", "Zn", "Zn", "Zn", "Zn", "Zn", "Zn", "Zn", "Zn", "Zn", "Pt", "Pt", "Pt", "Pt", "Pt", "Pt", "Pt", "Pt", "Pt", "Zn", "Zn", "Zn", "Zn", "Zn", "Zn", "Zn", "Zn", "Zn", "Pt", "Pt", "Pt", "Pt", "Pt", "Pt", "Pt", "Pt", "Pt"], "cartesian_positions_angstrom": [[-7.722, -2.851, -14.715], [-9.134, -5.301, -14.711], [-6.31, -0.403, -14.714], [-2.568, 0.53, -14.707], [-4.891, 2.051, -14.705], [-3.967, -1.929, -14.706], [-5.37, -4.396, -14.694], [-3.458, 4.502, -14.683], [-6.796, -6.856, -14.676], [-5.814, -2.417, -13.017], [-7.222, -4.854, -13.014], [-4.416, 0.03, -12.99], [-0.676, 0.991, -12.979], [-3.006, 2.476, -12.952], [-2.101, -1.472, -12.946], [-6.697, 1.569, -12.92], [-9.541, -3.368, -12.913], [-8.108, -0.911, -12.893], [-7.978, -2.749, -10.785], [-6.38, -0.003, -10.779], [-1.588, 2.758, -10.763], [-4.768, 2.746, -10.749], [-3.171, -0.024, -10.734], [-11.137, -2.777, -10.722], [-4.761, -2.784, -10.719], [-6.357, -5.539, -10.712], [-7.974, -4.6, -10.072], [-6.376, -1.842, -10.071], [-4.778, 0.915, -10.063], [-1.596, 0.909, -10.06], [-3.183, 3.68, -10.044], [-3.186, -1.86, -10.044], [-4.782, -4.612, -10.034], [-9.565, -1.841, -10.031], [-6.379, -1.843, -8.108], [-7.973, -4.602, -8.107], [-4.783, 0.916, -8.103], [-1.595, 0.916, -8.099], [-3.188, 3.677, -8.093], [-3.187, -1.848, -8.091], [-4.781, -4.607, -8.087], [-9.565, -1.844, -8.085], [-3.19, -0.004, -7.463], [-9.564, -5.527, -7.464], [-4.787, -2.764, -7.461], [-7.969, -2.765, -7.463], [-6.375, -0.006, -7.462], [-6.382, -5.523, -7.459], [-4.782, 2.754, -7.46], [-0.003, -0.004, -7.458], [-7.969, -2.763, -5.509], [-6.375, -0.002, -5.509], [-4.782, 2.758, -5.508], [-6.378, -5.522, -5.508], [-4.783, -2.762, -5.508], [-3.188, -0.001, -5.51], [-9.564, -5.524, -5.51], [-0.0, -0.001, -5.507], [-9.565, -1.842, -4.871], [-4.782, -4.604, -4.871], [-3.188, -1.843, -4.871], [-7.972, -4.603, -4.869], [-6.378, -1.842, -4.869], [-4.783, 0.918, -4.87], [-3.188, 3.679, -4.87], [-1.595, 0.919, -4.87], [-9.565, -1.841, -2.917], [-4.783, -4.602, -2.917], [-3.188, -1.841, -2.917], [-7.971, -4.602, -2.917], [-6.377, -1.841, -2.917], [-4.783, 0.92, -2.917], [-3.188, 3.682, -2.917], [-1.594, 0.92, -2.917], [-7.971, -2.761, -2.277], [-6.377, 0.0, -2.277], [-4.783, 2.761, -2.277], [-6.377, -5.522, -2.277], [-4.783, -2.761, -2.277], [-3.188, 0.0, -2.277], [-9.565, -5.522, -2.277], [0.0, 0.0, -2.277], [-7.971, -2.761, -0.32], [-6.377, 0.0, -0.32], [-4.783, 2.761, -0.32], [-6.377, -5.522, -0.32], [-4.783, -2.761, -0.32], [-3.188, 0.0, -0.32], [-9.565, -5.522, -0.32], [0.0, 0.0, -0.32], [-9.565, -1.841, 0.32], [-4.783, -4.602, 0.32], [-3.188, -1.841, 0.32], [-7.971, -4.602, 0.32], [-6.377, -1.841, 0.32], [-4.783, 0.92, 0.32], [-3.188, 3.682, 0.32], [-1.594, 0.92, 0.32], [-9.565, -1.841, 2.277], [-4.783, -4.602, 2.277], [-3.188, -1.841, 2.277], [-7.971, -4.602, 2.277], [-6.377, -1.841, 2.277], [-4.783, 0.92, 2.277], [-3.188, 3.682, 2.277], [-1.594, 0.92, 2.277], [-7.971, -2.761, 2.917], [-6.377, 0.0, 2.917], [-4.783, 2.761, 2.917], [-6.377, -5.522, 2.917], [-4.783, -2.761, 2.917], [-3.188, 0.0, 2.917], [-9.565, -5.522, 2.917], [0.0, 0.0, 2.917], [-7.973, -2.758, 4.871], [-6.378, 0.004, 4.868], [-4.781, 2.764, 4.87], [-6.375, -5.521, 4.87], [-4.781, -2.757, 4.868], [-3.186, 0.004, 4.869], [-9.564, -5.521, 4.868], [0.003, 0.001, 4.872], [-9.566, -1.837, 5.516], [-4.783, -4.596, 5.508], [-3.187, -1.837, 5.506], [-7.97, -4.602, 5.502], [-6.377, -1.838, 5.5], [-4.783, 0.921, 5.504], [-3.187, 3.681, 5.509], [-1.592, 0.922, 5.506], [-6.379, -1.836, 7.45], [-7.968, -4.603, 7.453], [-4.786, 0.918, 7.457], [-1.587, 0.923, 7.46], [-3.184, -1.829, 7.46], [-4.784, -4.587, 7.463], [-3.187, 3.675, 7.465], [-9.568, -1.835, 7.477], [-7.968, -2.765, 8.08], [-6.385, -0.0, 8.088], [-4.79, 2.754, 8.092], [-3.184, 0.014, 8.095], [-4.781, -2.741, 8.097], [-9.557, -5.521, 8.1], [-3.192, 5.512, 8.102], [-6.373, -5.509, 8.107], [-7.961, -2.776, 10.024], [-6.401, -0.005, 10.037], [-4.809, 2.734, 10.043], [-3.175, 0.034, 10.049], [-4.775, -2.702, 10.051], [-9.547, -5.522, 10.055], [-3.204, 5.489, 10.059], [-6.363, -5.48, 10.067], [-9.563, -1.837, 10.588], [-3.202, 3.631, 10.674], [-4.804, 0.888, 10.681], [-6.401, -1.841, 10.692], [-3.164, -1.799, 10.685], [-4.762, -4.544, 10.679], [-1.57, 0.932, 10.707], [-7.969, -4.594, 10.714], [-9.543, -1.839, 12.467], [-3.413, 3.22, 12.568], [-4.489, -4.135, 12.572], [-5.011, 0.496, 12.599], [-2.898, -1.434, 12.603], [-6.561, -2.022, 12.645], [-1.376, 1.101, 12.66], [-7.961, -4.596, 12.686], [-5.558, 2.291, 14.334], [-4.682, -1.707, 14.364], [-3.247, 0.768, 14.376], [-6.96, -0.166, 14.418], [-0.969, -0.771, 14.421], [-8.374, -2.634, 14.46], [-7.527, -6.582, 14.462], [-6.108, -4.142, 14.466], [-9.793, -5.079, 14.476], [-5.11, 0.296, 16.177], [-2.824, -1.232, 16.176], [-3.732, 2.74, 16.182], [-6.511, -2.151, 16.219], [-4.201, -3.674, 16.179], [-7.948, -4.608, 16.26], [-8.819, -0.614, 16.193], [-1.418, 1.214, 16.224], [-10.269, -3.078, 16.194], [-4.662, -1.693, 17.978], [-5.558, 2.292, 17.98], [-3.269, 0.754, 17.979], [-6.069, -4.146, 17.986], [-6.962, -0.158, 17.977], [-7.504, -6.607, 17.973], [-8.391, -2.614, 17.972], [-0.964, -0.781, 17.978], [-9.829, -5.076, 17.983], [-5.114, 0.297, 19.786], [-2.815, -1.234, 19.779], [-3.703, 2.748, 19.782], [-6.528, -2.153, 19.774], [-4.224, -3.687, 19.778], [-7.95, -4.608, 19.763], [-8.831, -0.622, 19.765], [-1.4, 1.219, 19.767], [-10.254, -3.078, 19.766], [-4.666, -1.695, 21.566], [-5.562, 2.289, 21.562], [-3.248, 0.757, 21.565], [-6.085, -4.149, 21.552], [-6.979, -0.165, 21.559], [-7.504, -6.605, 21.542], [-8.392, -2.619, 21.552], [-0.954, -0.778, 21.552], [-9.805, -5.073, 21.555]]}, "structure_relaxed_in_r2scan": {"lattice_angstrom": [[-3.188, 5.523, 0.0], [-7.971, -8.284, 0.0], [-3.991, -2.66, 38.056]], "species": ["Zn", "Zn", "Zn", "Zn", "Zn", "Zn", "Zn", "Zn", "Zn", "Pt", "Pt", "Pt", "Pt", "Pt", "Pt", "Pt", "Pt", "Pt", "Ga", "Ga", "Ga", "Ga", "Ga", "Ga", "Ga", "Ga", "N", "N", "N", "N", "N", "N", "N", "N", "Ga", "Ga", "Ga", "Ga", "Ga", "Ga", "Ga", "Ga", "N", "N", "N", "N", "N", "N", "N", "N", "Ga", "Ga", "Ga", "Ga", "Ga", "Ga", "Ga", "Ga", "N", "N", "N", "N", "N", "N", "N", "N", "Ga", "Ga", "Ga", "Ga", "Ga", "Ga", "Ga", "Ga", "N", "N", "N", "N", "N", "N", "N", "N", "Ga", "Ga", "Ga", "Ga", "Ga", "Ga", "Ga", "Ga", "N", "N", "N", "N", "N", "N", "N", "N", "Ga", "Ga", "Ga", "Ga", "Ga", "Ga", "Ga", "Ga", "N", "N", "N", "N", "N", "N", "N", "N", "Ga", "Ga", "Ga", "Ga", "Ga", "Ga", "Ga", "Ga", "N", "N", "N", "N", "N", "N", "N", "N", "Ga", "Ga", "Ga", "Ga", "Ga", "Ga", "Ga", "Ga", "N", "N", "N", "N", "N", "N", "N", "N", "Ga", "Ga", "Ga", "Ga", "Ga", "Ga", "Ga", "Ga", "N", "N", "N", "N", "N", "N", "N", "N", "Zn", "Zn", "Zn", "Zn", "Zn", "Zn", "Zn", "Zn", "Pt", "Pt", "Pt", "Pt", "Pt", "Pt", "Pt", "Pt", "Pt", "Zn", "Zn", "Zn", "Zn", "Zn", "Zn", "Zn", "Zn", "Zn", "Pt", "Pt", "Pt", "Pt", "Pt", "Pt", "Pt", "Pt", "Pt", "Zn", "Zn", "Zn", "Zn", "Zn", "Zn", "Zn", "Zn", "Zn", "Pt", "Pt", "Pt", "Pt", "Pt", "Pt", "Pt", "Pt", "Pt"], "cartesian_positions_angstrom": [[-7.688, -2.872, -14.735], [-9.1, -5.325, -14.737], [-6.272, -0.42, -14.731], [-2.538, 0.503, -14.731], [-4.851, 2.034, -14.72], [-3.94, -1.958, -14.719], [-5.342, -4.42, -14.7], [-3.416, 4.486, -14.699], [-6.763, -6.874, -14.688], [-5.787, -2.432, -13.023], [-7.202, -4.881, -13.022], [-4.373, 0.021, -13.005], [-0.655, 0.954, -12.998], [-2.956, 2.469, -12.968], [-2.07, -1.506, -12.965], [-6.663, 1.547, -12.927], [-9.499, -3.373, -12.922], [-8.072, -0.92, -12.902], [-8.001, -2.736, -10.786], [-6.4, 0.018, -10.781], [-1.615, 2.77, -10.76], [-4.784, 2.769, -10.752], [-3.196, -0.014, -10.733], [-11.15, -2.758, -10.725], [-4.781, -2.778, -10.716], [-6.371, -5.528, -10.713], [-7.995, -4.589, -10.074], [-6.396, -1.826, -10.075], [-4.798, 0.935, -10.064], [-1.616, 0.922, -10.061], [-3.202, 3.699, -10.042], [-3.206, -1.848, -10.042], [-4.8, -4.601, -10.027], [-9.581, -1.826, -10.027], [-6.388, -1.836, -8.11], [-7.981, -4.595, -8.11], [-4.792, 0.923, -8.105], [-1.601, 0.924, -8.101], [-3.196, 3.684, -8.093], [-3.194, -1.841, -8.091], [-4.788, -4.601, -8.084], [-9.571, -1.837, -8.085], [-3.196, 0.004, -7.464], [-9.57, -5.52, -7.463], [-4.793, -2.756, -7.46], [-7.975, -2.759, -7.461], [-6.381, 0.0, -7.459], [-6.389, -5.516, -7.457], [-4.789, 2.761, -7.457], [-0.009, 0.003, -7.456], [-7.974, -2.761, -5.507], [-6.38, -0.001, -5.506], [-4.786, 2.76, -5.505], [-6.384, -5.52, -5.505], [-4.789, -2.759, -5.507], [-3.193, 0.001, -5.509], [-9.568, -5.522, -5.508], [-0.006, 0.001, -5.504], [-9.568, -1.84, -4.871], [-4.786, -4.601, -4.871], [-3.192, -1.84, -4.871], [-7.976, -4.601, -4.869], [-6.381, -1.84, -4.869], [-4.786, 0.92, -4.87], [-3.192, 3.682, -4.871], [-1.599, 0.921, -4.87], [-9.565, -1.841, -2.917], [-4.783, -4.602, -2.917], [-3.188, -1.841, -2.917], [-7.971, -4.602, -2.917], [-6.377, -1.841, -2.917], [-4.783, 0.92, -2.917], [-3.188, 3.682, -2.917], [-1.594, 0.92, -2.917], [-7.971, -2.761, -2.277], [-6.377, 0.0, -2.277], [-4.783, 2.761, -2.277], [-6.377, -5.522, -2.277], [-4.783, -2.761, -2.277], [-3.188, 0.0, -2.277], [-9.565, -5.522, -2.277], [0.0, 0.0, -2.277], [-7.971, -2.761, -0.32], [-6.377, 0.0, -0.32], [-4.783, 2.761, -0.32], [-6.377, -5.522, -0.32], [-4.783, -2.761, -0.32], [-3.188, 0.0, -0.32], [-9.565, -5.522, -0.32], [0.0, 0.0, -0.32], [-9.565, -1.841, 0.32], [-4.783, -4.602, 0.32], [-3.188, -1.841, 0.32], [-7.971, -4.602, 0.32], [-6.377, -1.841, 0.32], [-4.783, 0.92, 0.32], [-3.188, 3.682, 0.32], [-1.594, 0.92, 0.32], [-9.565, -1.841, 2.277], [-4.783, -4.602, 2.277], [-3.188, -1.841, 2.277], [-7.971, -4.602, 2.277], [-6.377, -1.841, 2.277], [-4.783, 0.92, 2.277], [-3.188, 3.682, 2.277], [-1.594, 0.92, 2.277], [-7.971, -2.761, 2.917], [-6.377, 0.0, 2.917], [-4.783, 2.761, 2.917], [-6.377, -5.522, 2.917], [-4.783, -2.761, 2.917], [-3.188, 0.0, 2.917], [-9.565, -5.522, 2.917], [0.0, 0.0, 2.917], [-7.975, -2.76, 4.873], [-6.38, 0.003, 4.87], [-4.783, 2.762, 4.872], [-6.376, -5.522, 4.872], [-4.782, -2.758, 4.87], [-3.188, 0.002, 4.87], [-9.566, -5.523, 4.871], [0.002, -0.0, 4.874], [-9.567, -1.838, 5.518], [-4.784, -4.597, 5.511], [-3.188, -1.837, 5.508], [-7.971, -4.602, 5.504], [-6.378, -1.839, 5.501], [-4.784, 0.92, 5.506], [-3.188, 3.68, 5.512], [-1.593, 0.921, 5.508], [-6.378, -1.837, 7.452], [-7.967, -4.603, 7.456], [-4.786, 0.918, 7.459], [-1.587, 0.923, 7.463], [-3.184, -1.829, 7.462], [-4.784, -4.587, 7.468], [-3.187, 3.674, 7.469], [-9.568, -1.836, 7.481], [-7.966, -2.765, 8.085], [-6.384, -0.001, 8.091], [-4.79, 2.754, 8.096], [-3.183, 0.014, 8.1], [-4.78, -2.739, 8.101], [-9.556, -5.521, 8.103], [-3.192, 5.512, 8.107], [-6.372, -5.509, 8.112], [-7.961, -2.778, 10.032], [-6.402, -0.01, 10.045], [-4.812, 2.731, 10.05], [-3.176, 0.034, 10.058], [-4.777, -2.703, 10.06], [-9.548, -5.522, 10.063], [-3.206, 5.489, 10.069], [-6.367, -5.483, 10.078], [-9.563, -1.84, 10.598], [-3.204, 3.63, 10.68], [-4.805, 0.884, 10.693], [-6.4, -1.845, 10.706], [-3.164, -1.799, 10.695], [-4.76, -4.546, 10.683], [-1.571, 0.932, 10.718], [-7.97, -4.596, 10.728], [-9.541, -1.849, 12.474], [-3.418, 3.218, 12.567], [-4.483, -4.151, 12.569], [-5.017, 0.488, 12.608], [-2.893, -1.434, 12.608], [-6.556, -2.036, 12.658], [-1.383, 1.108, 12.668], [-7.963, -4.598, 12.698], [-5.559, 2.292, 14.331], [-4.68, -1.704, 14.355], [-3.252, 0.763, 14.368], [-6.963, -0.167, 14.416], [-0.967, -0.77, 14.412], [-8.377, -2.632, 14.464], [-7.525, -6.584, 14.457], [-6.099, -4.142, 14.45], [-9.804, -5.08, 14.465], [-5.104, 0.294, 16.169], [-2.826, -1.235, 16.167], [-3.728, 2.736, 16.172], [-6.508, -2.148, 16.208], [-4.204, -3.672, 16.169], [-7.946, -4.61, 16.239], [-8.821, -0.613, 16.182], [-1.415, 1.207, 16.211], [-10.27, -3.08, 16.182], [-4.663, -1.693, 17.966], [-5.56, 2.289, 17.963], [-3.261, 0.76, 17.966], [-6.074, -4.146, 17.97], [-6.966, -0.157, 17.96], [-7.506, -6.606, 17.959], [-8.392, -2.612, 17.954], [-0.964, -0.785, 17.961], [-9.823, -5.071, 17.965], [-5.111, 0.298, 19.763], [-2.813, -1.236, 19.758], [-3.698, 2.75, 19.761], [-6.528, -2.152, 19.752], [-4.228, -3.694, 19.758], [-7.948, -4.606, 19.744], [-8.838, -0.629, 19.747], [-1.396, 1.219, 19.748], [-10.252, -3.079, 19.748], [-4.664, -1.701, 21.553], [-5.562, 2.29, 21.55], [-3.243, 0.752, 21.554], [-6.087, -4.152, 21.546], [-6.981, -0.167, 21.546], [-7.508, -6.604, 21.544], [-8.391, -2.622, 21.543], [-0.953, -0.775, 21.548], [-9.802, -5.077, 21.546]]}}], "notes_on_the_results": {"notes": ["the search could add or remove atoms at the chemical potentials given, as if from a reservoir, and the interface energy includes what that gained; had the two crystals been their only source, with pure elements left over, the same cells would give 1.30 J/m², or less if those elements reacted in turn"]}, "run_times": ["structure search with the learned potential PET-MAD, 6 runs (81 to 215 atoms): 307 to 1,053 s each on 16 vCPUs (AMD EPYC, Intel Xeon).", "r²SCAN relaxation in our DFT code, 2 runs (189 to 215 atoms): 310 to 329 s each on 16 vCPUs (AMD EPYC, Intel Xeon).", "r²SCAN single point in our DFT code (189 atoms): 954 s on 16 vCPUs (AMD EPYC).", "r²SCAN single point in our DFT code (215 atoms): 225 s on 16 vCPUs (AMD EPYC)."]}